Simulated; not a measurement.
{"formula": "NiPSe3", "space_group": "C2/m", "property": "electric field gradients and quadrupole couplings", "method": {"name": "r²SCAN+rVV10", "program": "our DFT code", "known_error": "In our tests on 74 crystals, none a known magnet or with a U, 83 quadrupole couplings lay typically 10% from the measured ones, but small ones can be far off, and in four salts with nearly degenerate d orbitals Fe's Mössbauer splittings were mostly 1.6 to 3 times too large."}, "notes": ["The gradients are for atoms at rest. Vzz is the tensor's principal value of largest size. A coupling is the size of eQVzz/h, for the isotope's tabulated quadrupole moment Q (Stone, IAEA, INDC(NDS)-0833, 2021). A site's number counts its element's sites in the structure's order.", "The gradient at Ni is less sure than the known error says. In our repeats of gradients over 0.3 × 10²¹ V/m² that passed our other checks, our DFT code's and VASP's sizes differed by over a quarter at 17 of 48 sites of Ni and 12 of 44 of Ir, against 4% of all others.", "The gradients are those of the magnetic state, whose order, uneven filling of the orbitals or slight distortion can give a site a gradient or an asymmetry that the structure's symmetry forbids. Where it makes a site's atoms differ, the largest is given. An NQR line leaves out the hyperfine field of that order, which would split it.", "The remaining notes are on the crystal's structure and ground state.", "Without a U, the gap in r²SCAN+rVV10 of a compound with moments on an open d shell can be several times too narrow.", "r²SCAN+rVV10 can choose the wrong magnetic order, or give one to a crystal that really has none."], "caution": "Some of these results are doubtful; see the notes after them.", "values": {"sites": {"Ni": {"Vzz_1e21_V_per_m2": -0.36, "asymmetry": 0.94, "Vzz_axis": "at 23° to its shortest bond (to Se)", "isotope": "61Ni", "quadrupole_coupling_size_MHz": 1.42, "highest_NQR_line_MHz": 0.806}, "P": {"Vzz_1e21_V_per_m2": -0.79, "asymmetry": 0.09}, "Se1": {"Vzz_1e21_V_per_m2": 43.4, "asymmetry": 0.1}, "Se2": {"Vzz_1e21_V_per_m2": 43.5, "asymmetry": 0.12}}}, "structure": {"cell": {"a": 6.132, "b": 10.626, "c": 6.886, "beta": 106.75}, "sites": [["Ni", "4g", 0, 0.167, 0], ["P", "4i", 0.4456, 0, 0.8339], ["Se", "4i", 0.2284, 0, 0.2413], ["Se", "8j", 0.2465, 0.175, 0.7594]], "relaxed_in": "r²SCAN+rVV10", "starting_structure": "a calculated one from the Materials Project"}, "ground_state": {"method": "r²SCAN+rVV10", "program": "our DFT code", "energy_above_hull_meV_per_atom": 0, "magnetic_order": "antiferromagnetic"}, "notes_on_the_results": {"notes": ["By Löwdin's projections, Ni's d orbitals hold 8.59 electrons, and dxy + dx²−y² − (dxz + dyz)/2 − dz² is −0.02, with z along the axis of Vzz. These counts move charge from anions to cations, so they compare only between sites with like neighbours, and to about 0.03 electron. A positive imbalance makes Vzz more positive, but uneven p orbitals, which aren't counted, often outweigh it.", "Where the asymmetry is near 1, Vzz's sign and axis say little."]}, "run_times": {"this_property": ["Our DFT code, r²SCAN+rVV10 single point with electric field gradients (20 atoms, 90 k-points, spin-polarised): 45 s on 16 vCPUs (AMD EPYC).", "Our DFT code, r²SCAN+rVV10 single point (20 atoms, 90 k-points, spin-polarised): 53 s on 16 vCPUs (AMD EPYC).", "Together these used 26 vCPU-minutes."]}}